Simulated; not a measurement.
{"formula": "YPaV2O8", "space_group": "I-4m2", "property": "band gap", "method": {"name": "HSE06, without phonons or spin–orbit coupling, but for the values that name the coupling", "program": "dft", "known_error": "In our tests on seven magnetic oxides of Ti or V, HSE06's gap was 0.9 to 2.2 eV wider than the measured one."}, "notes": ["The least direct gap is taken within one spin.", "HSE06's band edges were sought on its k-mesh, at points where the ground state's bands lie at or near their edges, and where its own levels pointed to a narrower gap. So a place that symmetry doesn't fix is usually taken from those bands, and is only rough.", "HSE06 can hold up moments and open a false gap in a compound that is really a metal, as many with one d electron or a mixed valence are.", "That is with the moments along c, and is only an estimate, since a magnet's band edges may be other states in the two methods.", "Coordinates of k are in the reciprocal axes of the conventional cell.", "The remaining notes are on the crystal's structure and ground state.", "Few compounds of Pa have been made, so a missing competing phase is likelier than usual.", "r²SCAN can choose the wrong magnetic order, or give one to a crystal that really has none."], "structure": {"cell": {"a": 7.05, "c": 6.511}, "sites": [["Y", "2a", 0, 0, 0], ["Pa", "2c", 0, 0.5, 0.25], ["V", "2b", 0, 0, 0.5], ["V", "2d", 0, 0.5, 0.75], ["O", "8i", 0.1958, 0, 0.6908], ["O", "8i", 0.3167, 0, 0.0794]], "relaxed_in": "r²SCAN", "starting_structure": "a calculated one from the Alexandria database"}, "values": {"band_gap_eV": 1.47, "gap_type": "indirect", "valence_top_at": "zone-boundary point k = (0.5, 0.5, 0.5)", "conduction_bottom_at": "near k = (0, 0, 0.4)", "least_direct_gap_eV": 1.57, "least_direct_gap_at": "zone-boundary point k = (1, 0, 0)", "band_gap_with_spin_orbit_eV": 1.47}, "ground_state": {"method": "r²SCAN", "program": "dft", "energy_above_hull_meV_per_atom": 75, "band_gap_eV": 0.11, "band_gap_with_spin_orbit_eV": 0.11, "magnetic_order": "ferromagnetic"}, "notes_on_the_results": {"notes": ["Both edges belong to the majority spin.", "Spin–orbit coupling doesn't change the gap in r²SCAN on this structure, and so is taken not to change HSE06's.", "The coupling changes the ground state's gap by at most a third, and on average narrows its direct gaps by under a third of the least one, so the bands are taken not to be inverted by it."]}, "run_times": {"this_property": ["HSE06 single point with band energies (12 atoms, 45 k-points, bands at 5 k-points, spin-polarised): 7.7 min on 16 vCPUs (Intel Xeon)."]}}